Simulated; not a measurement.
{"formula": "As2O5", "space_group": "P4_12_12", "property": "point defect", "of": {"defect": "Sb on As's site", "site": ["As", "4a", 0.0978, 0.0978, 0]}, "method": {"name": "r²SCAN supercell at one k-point, searched from several starting structures in PBEsol, corrected for its size, and set against HSE06's band edges", "program": "VASP 6.6.1, with our DFT code for the band edges and the permittivity, and pydefect 0.10.1 for the correction"}, "notes": ["An electron that might trap itself beside it wasn't sought. Only the nearest neighbours are listed, so longer bonds may be left out. HSE06 often makes so wide a gap too narrow, by a few tenths of an eV or, in the widest, by over 2 eV, so levels may lie further from one edge or both than is given, and one just inside the true gap may be missed. The edges' error also passes into the formation energies of charged states, and of those with a shallow or localised carrier.", "The remaining notes are on the crystal's structure and ground state.", "A measured crystal that otherwise matches it is reported with a distortion to a lower symmetry, which the calculated one lacks.", "The gap in r²SCAN is typically 20 to 30% too narrow, by our tests."], "caution": "Some of these results are doubtful; see the notes after them.", "values": {"host_band_gap_eV": 3.69, "stable_charges": [0], "transition_levels": [], "formation_energy_with_fermi_level_at_valence_band_top_eV": {"0": 0.26}, "formation_energy_with_fermi_level_in_mid_gap_eV": 0.26, "growth_for_these_energies": {"chemical_potentials_from_elements_at_0_K_eV": {"Sb": -2.9, "As": -1.65}, "in_equilibrium_with": ["solid AsO₂ from the Materials Project", "solid SbO(AsO₄) from the Materials Project"]}}, "structure": {"cell": {"a": 8.609, "c": 4.634}, "sites": [["As", "4a", 0.0978, 0.0978, 0], ["As", "4a", 0.7159, 0.7159, 0], ["O", "4a", 0.4444, 0.4444, 0], ["O", "8b", 0.0244, 0.7552, 0.6742], ["O", "8b", 0.1554, 0.264, 0.7692]], "relaxed_in": "r²SCAN", "starting_structure": "a measured one from the Crystallography Open Database"}, "ground_state": {"method": "r²SCAN", "program": "our DFT code", "energy_above_hull_meV_per_atom": 0, "magnetic_order": "none"}, "notes_on_the_results": {"notes": ["Charges from +2 to −2 were calculated, in a supercell of 84 atoms whose images lie 9.8 Å apart. There, at one mean-value k-point, away from Γ, VASP relaxed 17 defect structures with PBEsol, and then, with r²SCAN, the best at each charge that the defect held. A relaxation stops, often at its first step in the second functional, once it is predicted to gain under 4 meV more in the first or 8 meV in the second, and that gain is counted. One that runs out of steps may have up to 50 meV left. The size correction (after Kumagai and Oba) uses a static permittivity of 8.1 to 10.7 by axis. Of two sites it is on the one that is lowest at a charge of 0, by 1.09 eV in PBEsol. Its other charges were started only there, and on another site its levels may differ.", "Aligned by the mean electrostatic potential, HSE06's valence-band top lies 0.91 eV below r²SCAN's, and its conduction-band bottom 0.38 eV above r²SCAN's, whose gap is 2.39 eV with the supercell's settings. Unless it is said below, a deep level stays put while those edges move, so its depth changes by that edge's shift.", "At a charge of 0, it has 6 O at 1.93 to 1.96 Å, where As had 6 O at 1.79 to 1.85 Å. At a charge of +1 the defect has the localised hole. 72% of its orbital is on one O, with 13% in all on two more O nearby. The first O's 2 bonds to As, of 1.80 Å, lengthen by 0.10 Å.", "By these energies the crystal can't form from O₂ at 1000 K and 1 bar (−1.10 eV for O), so the growth that needs the least of that gas is taken, whether or not it is the best.", "The following capture's numbers are only for information, and aren't settled, since the energy of one of its two charges isn't. At a charge of +1 the defect can capture an electron from the conduction-band bottom, which frees 2.83 eV. The atoms then move, by 2.3 amu^½ Å in mass-weighted distance, and give 1.21 eV to phonons, so the emission peaks at 1.62 eV. Of that relaxation, 0.31 eV is the correction for the cell's size, mostly for the ions' polarisation beyond it. The motion and its forces are only those within the cell. By the forces that set off that motion, the phonons' mean energy is 65 meV, and so the Huang–Rhys factor is 19. That makes the band 0.66 eV wide at half its height in the cold, and 0.72 eV at 300 K. The two states' parabolas cross 0.54 eV up, which is the classical barrier to capture without light. Any error in HSE06's gap passes into these energies.", "A hole traps itself beside it by 0.86 eV, and in the perfect crystal by 0.80 eV, so the defect hardly binds it, and the energy and levels at a charge of +1 aren't counted.", "These numbers aren't settled, and are only for information. With the Fermi level at the valence-band top, the formation energy came out at 0.51 eV at a charge of +2 and −0.60 eV at +1. A localised carrier's energy is from an orbital of the distorted cell without it, and moves with its band edge from r²SCAN to HSE06. Counted from the valence-band top, the runs put the level (+1/0) at 0.86 eV."], "on_the_method": {"known_error": "This sort of defect wasn't checked systematically, but donors' levels deeper than 0.1 eV were 0.4 eV from measured ones on average, and anion vacancies' 0.6 eV; formation energies were 0.5 eV off for Schottky and Frenkel pairs, nearly all in halides, and a like calculation of neutral oxygen vacancies was 0.8 eV off."}}, "run_times": {"this_property": ["Our DFT code, r²SCAN single point (28 atoms, 24 k-points): 13 s on 4 vCPUs (AMD EPYC).", "Our DFT code, HSE06 single point (28 atoms, 45 k-points): 75 s on 16 vCPUs (AMD EPYC).", "Our DFT code, r²SCAN single point with band energies (28 atoms, 64 k-points, bands at 4 k-points): 26 s on 4 vCPUs (AMD EPYC).", "Our DFT code, r²SCAN DFPT Γ-point phonons, permittivity and Born charges with their ground state (28 atoms, 54 k-points, further k-points of its own for the field's response): 1.9 min on 16 vCPUs (AMD EPYC).", "pydefect, finite-size charge corrections, 19 runs: 2 to 5 s each on 4 vCPUs (AMD EPYC), summing to 50 s.", "Its runs, timed or not, include those on the perfect crystal, and any on an element, but not those behind its hull of competing phases."]}}